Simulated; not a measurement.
{"material": "amorphous Sb₄₃Si₂₀Te₃₇", "family": "selector and phase-change alloys", "design": {"base": "Sb", "second": "Si", "second_percent": 20, "third": "Te", "third_percent": 37, "fourth": null, "fourth_percent": 0}, "nominal_atomic_percent": {"Sb": 43.0, "Si": 20.0, "Te": 37.0}, "method": "One cell of this glass, which learned potentials quenched from the melt and DFT then relaxed. One cell's values scatter about the glass's. The melts were cooled under a load, which was chosen to bring six trial glasses near their measured densities. So fast a quench leaves more disorder than a real glass has, and the composition may really crystallise or unmix. VASP then calculated the cells in r²SCAN+rVV10 at one k-point, without spin. A cell counts as relaxed if no force is over 0.15 eV/Å. A learned potential proposes how the ions follow a strain or a field, and directions in which it slides are pinned. That can leave one cell's modulus a fifth too high. The moduli are Voigt's averages, an upper bound. Neighbours are counted within 0.4 Å of the sum of their covalent radii but not across four-membered rings, and their means are over the atoms. The mean bond length averages each kind of bond's median. The formation energy is from the elements' crystals and molecules, whose runs had their own cutoff and k-meshes, with no correction. The electrons' responses are plain r²SCAN's. The spectrum is of independent electrons on a finer mesh, with the empty bands raised by HSE06's shift. Tauc's line is fitted where α is 100,000 to 400,000 per cm. The index is at 1550 nm, from that spectrum alone. The index leaves out the defects' absorption, below the Tauc gap or under 0.25 eV in r²SCAN. A nearly gapless cell's index can be a fifth from the others'.", "check_against_measurements": {"summary": "Against measurements on chalcogenide films and glasses, this method's mean error, and its root-mean-square error in a change, were: density 3% low and 4% (32 cases, and 1 with no value); Young's modulus 14% low and 20% (32 cases); index 7% high and 11% (18 cases); dielectric constant κ 4% high and 24% (8 cases, and 2 with no value); Tauc gap 22% low and 29% (27 cases). Over amorphous materials of all sorts, they were 1% high and 2% for 50 bond lengths, and 1% high and 13% for 53 coordination numbers. Between like materials the Tauc gap did no better than predicting no change. There were too few cases to judge dielectric constant κ. No formation energy or thermal conductivity was compared.", "properties": {"density": {"bar": "met", "least_change_taken_as_resolved": "10%"}, "Young's modulus": {"bar": "missed, with an error in a change of 20%, against a bar of 13% and 44% for predicting no change", "least_change_taken_as_resolved": "22%"}, "refractive index": {"bar": "missed, with an error in a change of 11%, against a bar of 3.5% and 22% for predicting no change", "least_change_taken_as_resolved": "13%"}, "mean bond length": {"bar": "missed, with an error in a change of 2.7% among films, against a bar of 2% and 22% for predicting no change", "least_change_taken_as_resolved": "4%"}, "mean coordination number": {"bar": "missed, with an error in a change of 13% (15% among films), against a bar of 10% and 69% for predicting no change", "least_change_taken_as_resolved": "17%"}}, "failed": {"Tauc gap, between like materials": "an error in a change of 29%, against a bar of 9% and 24% for predicting no change"}}, "atoms_in_the_cell": {"Sb": 44, "Si": 20, "Te": 38}, "density_g_per_cm3": 5.323, "youngs_modulus_gpa": 26.018, "mean_coordination": 2.843, "mean_bond_length_angstrom": 2.732, "formation_energy_ev_per_atom": 0.075, "bulk_modulus_gpa": 19.468, "shear_modulus_gpa": 10.185, "failures": [], "structure_from_the_learned_potential": {"cubic_cell_side_angstrom": 14.888, "positions_angstrom": {"Sb": [[12.061, 4.552, 5.933], [3.442, 0.165, 5.259], [0.804, 1.432, 12.556], [14.353, 4.955, 10.968], [7.459, 12.447, 12.802], [8.766, 1.712, 11.708], [5.3, 13.022, 4.429], [8.578, 4.373, 1.929], [14.209, 0.75, 3.866], [7.612, 3.2, 6.925], [7.227, 12.495, 0.777], [2.683, 14.079, 12.506], [1.237, 10.166, 10.678], [8.551, 0.216, 0.829], [9.745, 14.255, 13.253], [1.951, 5.498, 14.332], [0.719, 13.001, 10.7], [9.809, 6.883, 0.846], [14.463, 4.036, 13.793], [2.44, 5.592, 2.346], [3.241, 3.113, 13.455], [1.706, 14.077, 3.204], [8.91, 14.859, 9.392], [7.451, 14.072, 6.067], [12.239, 13.43, 4.053], [4.768, 11.074, 8.547], [2.3, 9.654, 7.989], [12.778, 0.193, 12.784], [6.089, 3.861, 0.24], [9.68, 11.204, 1.604], [13.624, 6.157, 4.095], [1.139, 13.204, 14.761], [8.456, 7.193, 7.639], [13.264, 9.88, 10.061], [4.885, 8.157, 12.649], [9.01, 5.668, 5.267], [12.682, 7.621, 8.366], [5.012, 4.204, 6.068], [9.275, 11.708, 4.643], [4.153, 10.689, 1.456], [14.559, 7.974, 6.2], [0.842, 8.355, 1.763], [2.6, 1.841, 1.131], [10.153, 5.411, 9.19]], "Si": [[7.308, 8.383, 13.673], [6.399, 1.264, 14.63], [13.137, 10.023, 5.54], [2.542, 11.042, 14.346], [1.205, 11.643, 6.626], [0.823, 2.757, 10.38], [1.096, 11.755, 4.244], [12.179, 1.587, 9.389], [10.147, 7.248, 11.112], [12.199, 3.223, 1.592], [5.097, 10.871, 5.9], [14.324, 2.101, 8.64], [2.297, 10.071, 3.156], [3.622, 5.283, 9.896], [10.824, 9.725, 5.408], [13.76, 11.339, 3.769], [8.642, 10.129, 12.849], [8.885, 9.225, 10.73], [10.467, 8.813, 7.514], [2.058, 13.802, 7.039]], "Te": [[3.105, 2.875, 9.29], [0.958, 9.167, 13.817], [3.614, 8.921, 4.983], [12.067, 14.091, 10.193], [12.422, 7.763, 12.098], [13.633, 11.65, 7.445], [10.488, 1.515, 7.532], [5.157, 5.222, 11.92], [12.973, 5.544, 0.942], [11.527, 13.396, 1.358], [13.201, 9.758, 1.905], [4.482, 3.422, 2.548], [14.714, 0.143, 7.107], [7.483, 8.448, 1.312], [9.823, 10.791, 8.981], [10.664, 7.694, 3.845], [6.335, 5.962, 4.244], [0.823, 4.117, 4.073], [11.329, 2.672, 3.892], [14.46, 4.287, 7.454], [13.87, 12.39, 13.082], [7.702, 4.139, 9.742], [10.225, 2.97, 0.034], [6.003, 0.987, 12.154], [7.281, 9.756, 5.223], [4.096, 7.943, 0.786], [4.577, 6.364, 7.827], [6.37, 0.932, 8.248], [1.677, 6.72, 10.552], [13.876, 1.41, 1.061], [10.82, 10.01, 14.06], [11.713, 3.041, 11.354], [6.581, 8.442, 10.084], [4.605, 14.768, 0.919], [7.645, 1.367, 4.385], [3.455, 13.7, 9.107], [8.669, 6.251, 13.023], [4.28, 11.289, 12.531]]}}, "structure_relaxed_by_dft": {"cubic_cell_side_angstrom": 14.976, "positions_angstrom": {"Sb": [[11.991, 4.482, 6.067], [3.669, 0.019, 5.205], [0.896, 1.483, 12.75], [14.352, 4.955, 10.976], [7.267, 12.46, 12.96], [8.807, 1.872, 11.707], [5.42, 12.891, 4.352], [8.695, 4.414, 1.863], [14.311, 0.749, 3.824], [7.794, 3.169, 6.947], [7.256, 12.593, 0.851], [2.692, 14.164, 12.578], [1.2, 10.282, 10.704], [8.702, 0.185, 0.852], [9.623, 14.371, 13.236], [1.838, 5.477, 14.317], [0.709, 13.138, 10.739], [9.94, 6.876, 0.691], [14.35, 4.052, 13.848], [2.277, 5.769, 2.257], [3.2, 3.034, 13.71], [1.759, 14.124, 3.237], [8.698, 14.957, 9.494], [7.427, 13.736, 6.29], [12.285, 13.611, 4.103], [4.813, 10.955, 8.454], [2.208, 9.69, 8.031], [12.485, 0.007, 12.968], [6.26, 3.962, 0.247], [9.665, 11.111, 1.579], [13.585, 6.206, 4.272], [1.11, 13.191, 14.82], [8.511, 7.298, 7.633], [13.307, 9.99, 10.143], [4.888, 8.113, 12.766], [9.246, 5.923, 5.208], [12.82, 7.729, 8.41], [5.215, 4.32, 6.059], [9.108, 11.842, 4.684], [4.184, 10.596, 1.466], [14.571, 8.166, 6.195], [0.583, 8.494, 1.891], [2.656, 1.897, 1.358], [10.232, 5.579, 9.264]], "Si": [[7.339, 8.4, 13.715], [6.508, 1.319, 14.789], [13.131, 10.239, 5.582], [2.552, 11.022, 14.468], [1.263, 11.76, 6.679], [0.786, 2.748, 10.508], [1.145, 11.825, 4.305], [12.237, 1.294, 9.39], [10.26, 7.417, 11.19], [12.306, 3.233, 1.653], [5.038, 10.753, 5.799], [14.412, 1.883, 8.773], [2.281, 10.095, 3.172], [3.621, 5.323, 10.017], [10.802, 9.981, 5.544], [13.859, 11.553, 3.847], [8.598, 10.217, 12.906], [8.908, 9.322, 10.809], [10.541, 8.911, 7.596], [2.338, 13.815, 7.11]], "Te": [[2.99, 2.982, 9.29], [0.993, 9.057, 14.041], [3.542, 8.78, 4.949], [11.95, 13.969, 10.367], [12.557, 7.882, 12.147], [13.76, 11.933, 7.419], [10.547, 1.054, 7.53], [5.146, 5.21, 12.055], [13.092, 5.591, 1.005], [11.604, 13.347, 1.385], [13.473, 10.49, 1.614], [4.522, 3.687, 2.511], [0.696, 0.772, 6.868], [7.619, 8.497, 1.274], [9.826, 10.881, 9.049], [10.671, 8.037, 3.869], [6.513, 6.114, 4.275], [0.752, 4.281, 4.163], [11.365, 2.617, 3.936], [14.381, 4.1, 7.518], [13.971, 12.401, 13.039], [7.797, 4.238, 9.742], [10.391, 2.978, 0.0], [6.076, 1.147, 12.268], [7.243, 9.684, 5.068], [4.223, 7.844, 0.774], [4.575, 6.393, 7.896], [6.331, 1.221, 8.352], [1.65, 6.736, 10.692], [13.96, 1.399, 1.041], [10.798, 10.276, 14.058], [11.836, 2.905, 11.27], [6.658, 8.424, 10.188], [4.709, 14.943, 1.041], [7.931, 0.937, 4.631], [3.776, 13.602, 9.156], [8.77, 6.286, 13.046], [4.274, 11.263, 12.591]]}}, "run_times": ["melt and quench on a learned NEP in LAMMPS, and an anneal on PET-MAD-S 1.6, 6 runs (98 to 102 atoms): 706 to 935 s each on 4 vCPUs (AMD EPYC, Intel Xeon).", "r²SCAN+rVV10 relaxation in VASP, 6 runs (98 to 102 atoms): 685 to 1,227 s each on 16 vCPUs (AMD EPYC, Intel Xeon).", "r²SCAN response to a field in VASP, with no result: 10,847 s on 16 vCPUs (AMD EPYC).", "r²SCAN+rVV10 elastic constants in VASP, 6 runs (98 to 102 atoms): 789 to 2,155 s each on 16 vCPUs (AMD EPYC, Intel Xeon).", "HSE06 levels in VASP, 4 runs (98 to 102 atoms): 169 to 206 s each on 16 vCPUs (AMD EPYC).", "r²SCAN optical spectrum in VASP, 4 runs (98 to 102 atoms): 532 to 1,103 s each on 16 vCPUs (AMD EPYC).", "r²SCAN response to a field in VASP, 3 runs (98 to 102 atoms): 3,504 to 6,150 s each on 16 vCPUs (AMD EPYC, Intel Xeon).", "r²SCAN+rVV10 force constants in VASP (102 atoms): 505 s on 16 vCPUs (AMD EPYC)."]}